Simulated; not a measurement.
{"formula": "Mo2O2(PO4)(P2O7)", "space_group": "Cc", "property": "magnetic ground state among collinear orders", "method": {"name": "r²SCAN+U (U = 2.7 eV on Mo)", "program": "dft", "known_error": "On oxides and halides with a U in our tests, it told rightly whether a magnet has a net moment or is an antiferromagnet in 158 of 184, missed measured ordered moments by 0.3 μB on average, and gave an order to 10 of 11 that really have none. Its competing phases and elements may have used any of our builds. Put on one zero, their energies agreed within 0.13 meV per atom in nine of ten, but about one magnetic run in fifty ended in another state."}, "notes": ["The moments are spins alone, and a site's is that within a sphere whose radius is about 0.4 of its atom's shortest bond. That holds only a third to three quarters of a 4d or 5d ion's spin.", "A label such as Mo1 counts that element's sites, in the structure's order.", "The gap in r²SCAN+U may be too narrow, but a U on Mo or W can also open a gap in a crystal that is really a metal.", "A U can give moments to a compound with one d electron that really has none, as it does the metal SrVO₃, and VO₂, whose ions really pair."], "caution": "Some of these results are doubtful; see the notes after them.", "structure": {"cell": {"a": 10.659, "b": 14.664, "c": 8.836, "beta": 126.01}, "sites": [["Mo", "4a", 0, 0.0895, 0], ["Mo", "4a", 0.0079, 0.4092, 0.6561], ["P", "4a", 0.1992, 0.2123, 0.8934], ["P", "4a", 0.253, 0.4921, 0.5808], ["P", "4a", 0.3075, 0.2107, 0.2693], ["O", "4a", 0.0819, 0.1405, 0.8579], ["O", "4a", 0.0908, 0.0099, 0.557], ["O", "4a", 0.1199, 0.4317, 0.5518], ["O", "4a", 0.1433, 0.2811, 0.7434], ["O", "4a", 0.1673, 0.1603, 0.232], ["O", "4a", 0.1811, 0.4506, 0.9004], ["O", "4a", 0.2517, 0.2648, 0.0806], ["O", "4a", 0.3061, 0.4461, 0.245], ["O", "4a", 0.3501, 0.1636, 0.9463], ["O", "4a", 0.3786, 0.2778, 0.4242], ["O", "4a", 0.3805, 0.4319, 0.6099], ["O", "4a", 0.4097, 0.0065, 0.5937], ["O", "4a", 0.4262, 0.1411, 0.2891]], "relaxed_in": "r²SCAN+U (U = 2.7 eV on Mo)", "starting_structure": "a calculated one from the Alexandria database"}, "values": {"magnetic_order": "ferromagnetic", "kind_of_order_is_decided_in_this_method": false, "net_moment_μB_per_formula_unit": 1.0, "magnetisation_T": 0.042, "site_moments_μB": {"Mo1": 0.43, "O2": -0.11}, "list_of_orders": [{"order": "parallel spins", "energy_meV_per_magnetic_atom": 0}, {"order": "spins opposed in none of the Mo1–Mo1 pairs at 5.14 Å and all at 6.51 Å", "energy_meV_per_magnetic_atom": 0.0}, {"order": "spins opposed in none of the Mo1–Mo1 pairs at 5.14 Å and half at 6.51 Å", "energy_meV_per_magnetic_atom": 0.1}, {"order": "spins opposed in half of the Mo1–Mo1 pairs at 5.14 Å and none at 6.51 Å", "energy_meV_per_magnetic_atom": 0.1}, {"order": "spins opposed in all of the Mo1–Mo1 pairs at 5.14 Å and half at 6.51 Å", "energy_meV_per_magnetic_atom": 0.2}]}, "ground_state": {"method": "r²SCAN+U", "program": "dft", "energy_above_hull_meV_per_atom": 10}, "notes_on_the_results": {"notes": ["By their coarse meshes of k-points, the list's energies can be several meV off.", "The lowest orders that were compared lie within 1 meV per magnetic atom of each other, so in this method the crystal would order only below about 10 K, if at all, unless other pairs of spins couple more strongly.", "The crystal lies 10 meV per atom above another structure of this formula, one from the Materials Project in space group P2_1/c.", "The magnetic order is undecided, since the lowest states are too close to rank with confidence. One of them has opposed spins and no net moment, and the values are for another.", "This is the lowest state found from ten collinear starts. The list's distances and energies, per magnetic atom, are from rougher runs with fewer k-points, on the structure relaxed from parallel spins. With the full k-points, and relaxed only where that promised a gain, the best other state lies within 0.1 meV per magnetic atom of it. In the rougher runs, an opposed order at +0.2 meV per magnetic atom has a gap in r²SCAN+U that is 0.09 eV wider than parallel spins'. The list leaves out further states, from +0.1 up. The atoms that count as magnetic here are half of the Mo.", "The electrons with a U may settle in several states, and this is the lowest that a search found in this cell."]}}